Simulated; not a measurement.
{"formula": "HfP2S6", "space_group": "Fdd2", "property": "Seebeck coefficient against doping and temperature", "of": {"carriers": "electrons"}, "method": {"name": "Boltzmann equation at a constant relaxation time, on HSE06's bands with spin–orbit coupling, as our own script fitted them to its levels and r²SCAN's", "program": "The DFT code and BoltzTraP2 26.3.1", "known_error": "In our only tests with gaps over 1 eV in r²SCAN, on three oxides and TiCoSb, whose gaps reach 2.2 eV, it fell short of all 14 measured coefficients, typically by a third. Our checks add no k-points between the lines that a note describes, so a value can occasionally be off by several times what they show, above all where many bands cross near an edge, as in a supercell."}, "notes": ["Each mass is that of one parabolic band with as many electrons and the same conductivity or Seebeck coefficient.", "The values without an axis are for grains of all orientations side by side.", "While one sign of carrier conducts, the coefficient depends on how the relaxation time changes with energy, and not on its length. The second set of values has scattering in proportion to the density of states, which in doped crystals missed measurements by more, nearly always falling short, and sometimes had the wrong sign.", "The highest power factor is sought among the dopings of 10¹⁷ to 10²¹ per cm³ that give the coefficient the carriers' own sign, and leave the Fermi level within 0.5 eV of the gap.", "Doping only moves the Fermi level in the static crystal's bands, which is crude at 10²¹ per cm³. Phonon drag and polarons are left out, and whether the crystal can be so doped or so heated isn't calculated.", "The remaining notes are on the crystal's structure and ground state.", "The gap in r²SCAN+rVV10 is typically 20 to 30% too narrow, by our tests."], "values": {"net_doping_per_cm3": [1e+18, 1e+19, 1e+20, 1e+21], "seebeck_coefficient_microvolt_per_K": {"300 K": [-622, -425, -234, -79], "600 K": [-704, -506, -309, -117], "900 K": [-738, -540, -341, -143]}, "seebeck_coefficient_with_scattering_by_density_of_states_microvolt_per_K": {"300 K": [-557, -359, -168, -34], "600 K": [-650, -452, -256, -80], "900 K": [-699, -500, -303, -112]}, "seebeck_coefficient_by_axis_microvolt_per_K": {"a": {"300 K": [-607, -410, -218, -55], "600 K": [-684, -485, -288, -97], "900 K": [-722, -524, -326, -130]}, "b": {"300 K": [-681, -483, -289, -117], "600 K": [-750, -552, -353, -154], "900 K": [-776, -578, -379, -179]}, "c": {"300 K": [-623, -426, -236, -82], "600 K": [-705, -507, -310, -117], "900 K": [-736, -538, -339, -139]}}, "conductivity_over_relaxation_time_1e18_per_ohm_m_s": {"300 K": [0.015, 0.15, 1.4, 10], "600 K": [0.01, 0.1, 0.99, 7.8], "900 K": [0.0072, 0.072, 0.71, 5.8]}, "conductivity_over_relaxation_time_by_axis_1e18_per_ohm_m_s": {"a": {"300 K": [0.014, 0.14, 1.3, 7.9], "600 K": [0.0083, 0.083, 0.79, 5.5], "900 K": [0.0054, 0.054, 0.52, 4.0]}, "b": {"300 K": [0.0032, 0.032, 0.33, 3.7], "600 K": [0.0033, 0.033, 0.33, 3.2], "900 K": [0.0028, 0.028, 0.28, 2.6]}, "c": {"300 K": [0.028, 0.28, 2.7, 19], "600 K": [0.019, 0.19, 1.9, 15], "900 K": [0.013, 0.13, 1.3, 11]}}, "fermi_level_above_the_conduction_band_bottom_eV": {"300 K": [-0.13, -0.07, 0.0, 0.1], "600 K": [-0.32, -0.2, -0.07, 0.07], "900 K": [-0.53, -0.35, -0.17, 0.03]}, "conductivity_mass_in_electron_masses": {"300 K": [1.9, 1.9, 1.9, 2.7], "600 K": [2.8, 2.8, 2.8, 3.6], "900 K": [3.9, 3.9, 4.0, 4.8]}, "seebeck_mass_in_electron_masses": {"300 K": [2.7, 2.7, 2.8, 2.7], "600 K": [2.6, 2.6, 2.5, 2.2], "900 K": [2.2, 2.2, 2.2, 1.9]}, "highest_power_factor_over_relaxation_time_1e10_W_per_m_K2_s": {"300 K": 9.4, "600 K": 14, "900 K": 13}, "doping_at_that_power_factor_per_cm3": {"300 K": 3e+20, "600 K": 4e+20, "900 K": 5e+20}, "seebeck_coefficient_at_that_power_factor_microvolt_per_K": {"300 K": -153, "600 K": -187, "900 K": -196}, "gap_of_these_bands_eV": 3.23}, "structure": {"cell": {"a": 7.678, "b": 11.352, "c": 21.563}, "sites": [["Hf", "8a", 0, 0, 0], ["P", "16b", 0.1121, 0.0615, 0.1615], ["S", "16b", 0.0137, 0.2226, 0.9858], ["S", "16b", 0.0091, 0.2254, 0.1694], ["S", "16b", 0.012, 0.2726, 0.331]], "relaxed_in": "r²SCAN+rVV10", "starting_structure": "a calculated one from the Materials Project"}, "ground_state": {"method": "r²SCAN+rVV10", "program": "dft", "energy_above_hull_meV_per_atom": 0, "magnetic_order": "none"}, "notes_on_the_results": {"notes": ["The bands are r²SCAN's, corrected by a fit to HSE06's own levels at 36 k-points. Near the edges the fit misses a point that is left out of it by about 3 meV, on average.", "The bands have a gap of 3.23 eV, against a gap of 2.60 eV in r²SCAN with spin–orbit coupling.", "Within 0.3 eV of their bottom, the conduction bands have minima at Γ (one valley), at a point near k = (0.6, 0, 0) (2 valleys, with one spin, 0.06 eV higher) and at the zone-boundary point k = (0, 1, 0) (one valley, 0.13 eV higher). Here k is in the reciprocal axes of the conventional cell. Valleys with a barrier of under 15 meV between them count as one. Where the coupling parts the spins, a valley that is named for a point may lie beside it. Where two bands cross, the interpolation can make the crossing look like a valley.", "The sums count the calculated bands' states within 1.2 eV of the band edges, with BoltzTraP2's limit on the Fermi function's argument (fd._FD_XMAX) set to 60. For the second set, our script finds the mean squared velocity at each energy in bins of 0.005 meV, on up to eight randomly shifted k-meshes.", "BoltzTraP2 interpolated the bands from 500 k-points that symmetry leaves distinct, and misses further points near the edges by about 1 meV. The crystal's lattice planes lie up to 10.8 Å apart, so each k-point near a band edge was put on a line of 16 across the zone, at right angles to those planes. As a check, the sums were repeated with lines of half as many, and with a Fourier series that is smoother from one line to the next, each time with other random shifts. That changes the given tables of Seebeck coefficients and conductivities by 2% or less, with a coefficient's size taken as at least 86 μV/K and at most 500."]}, "run_times": {"this_property": ["r²SCAN single point, 2 runs (18 atoms): 12 s (24 k-points) and 31 s (96 k-points) on 4 vCPUs (AMD EPYC).", "r²SCAN single point with band energies, 2 runs (18 atoms, 24 k-points): 13 s (bands at 31 k-points) and 16 s (bands at 54 k-points) on 16 vCPUs (AMD EPYC).", "r²SCAN single point with band energies (18 atoms, 24 k-points, bands at 10 k-points): 20 s on 4 vCPUs (AMD EPYC).", "r²SCAN+SOC single point with band energies, 9 runs (18 atoms, 24 k-points): from 27 s (bands at 6 k-points) to 4.4 min (bands at 98 k-points) on 16 vCPUs, summing to 22 min.", "Gaussian-process model of a hybrid's correction to the bands, 3 runs: 2 to 3 s each on 4 vCPUs (AMD EPYC), summing to 7 s.", "HSE06+SOC single point with band energies, 3 runs (18 atoms, 15 k-points, light settings): from 4.1 min to 5.1 min (both of those: bands at 9 k-points) on 32 vCPUs (AMD EPYC), summing to 14 min.", "BoltzTraP2, band interpolation and Boltzmann transport, 3 runs (18 atoms, 32 bands): from 33 s (278 irreducible k-points) to 37 s (500 irreducible k-points) on 4 vCPUs (AMD EPYC), summing to 1.7 min.", "BoltzTraP2, band interpolation and search for valleys (18 atoms, 32 bands, 115 irreducible k-points): 3 s on 4 vCPUs (AMD EPYC).", "Together these used 13 vCPU-hours."]}}